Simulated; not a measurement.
{"formula": "CuMnO2", "space_group": "R-3m", "property": "relaxed structure and ground state", "method": {"name": "LDA", "program": "dft", "in_general": "The crystal is relaxed with density functional theory in a plane-wave PAW code, using LDA, the local density approximation, with spin. DFT starts from a learned potential's guess (PET-MAD or PET-OMat) where that lies near the starting structure, and from the starting structure too where the guess goes far. A few collinear magnetic orders are tried wherever a moment survives, and the relaxation keeps the starting symmetry unless such an order lowers it. All this is at 0 K, for perfectly ordered crystals, without zero-point energy, spin–orbit coupling, a Hubbard U or long-range dispersion forces.", "caveats": ["The ground state's runs didn't search the filling of the open d or f shell, so a state of lower energy, perhaps with a gap, may have been missed.", "Its PAW files were made for PBE, and in tests two programs' LDA formation energies typically differed by 0.01 eV per atom, and by 0.02 in oxides."]}, "values": {"volume_Å3_per_atom": 9.48, "density_g_per_cm3": 6.59, "formation_energy_eV_per_atom": -1.384, "band_gap_eV": 0.0, "magnetic_order": "ferromagnetic", "net_spin_moment_μB_per_formula_unit": 2.0, "largest_atomic_spin_moment_μB": 1.71}, "structure": {"cell": {"a": 2.756, "c": 17.286}, "sites": [["Cu", "3a", 0, 0, 0], ["Mn", "3b", 0, 0, 0.5], ["O", "6c", 0, 0, 0.1057]], "relaxed_in": "LDA", "starting_structure": "a calculated one from the Materials Project", "before_relaxation": {"space_group": "C2/m", "cell": {"a": 5.575, "b": 2.893, "c": 5.875, "beta": 103.97}, "sites": [["Cu", "2a", 0, 0, 0], ["Mn", "2d", 0, 0.5, 0.5], ["O", "4i", 0.095, 0, 0.32]]}}, "notes_on_the_results": {"notes": ["Relaxed CuMnO₂: space group R-3m, 4 atoms in the primitive cell, 9.48 Å³ per atom, 6.59 g/cm³", "The crystal began in space group C2/m with 4 atoms in the primitive cell, and ended within 0.03 Å of this higher symmetry.", "Neighbours: Cu has 2 O at 1.83 Å (180° apart) and 6 Cu at 2.76 Å. Mn has 6 O at 1.91 Å [MnO₆ octahedron]. O has 1 Cu at 1.83 Å and 3 Mn at 1.91 Å. The shortest Mn–Mn distance is 2.76 Å and Cu–Mn 3.29 Å.", "Formation energy: −1.384 eV per atom, from fcc Cu (space group Fm-3m), α-Mn (space group I-43m) and O₂ molecules.", "Magnetism: ferromagnetic, with a net moment of 2.00 μB per formula unit (μ₀M = 0.615 T). The moments within atomic spheres, whose radii are about 0.4 of each atom's shortest bond and so grow with it, are Mn 1.71 μB.", "This is the lowest state found from 23 collinear starts. On the structure relaxed from parallel spins, rougher runs with fewer k-points give the states these energies in meV per Mn, by the share of Mn–Mn pairs that are opposed: parallel, 0; none at 2.76 Å and all at 5.98 Å, +12.9; 1/3 at 2.76 Å and 1/3 at 5.98 Å, +67; 1/3 at 2.76 Å and 1/6 at 5.98 Å, +68. With each relaxed and with the full k-points, the best other state lies 15.8 meV per Mn higher. The list leaves out further states, from +74 up.", "Band gap (LDA): none, so it is a metal. The density of states at the Fermi level, averaged over about 0.1 eV, is 0.32 per eV per atom. Its spin polarisation is 99%, in favour of the minority spin. It is a half-metal: the majority spin has a gap of 0.74 eV, with the Fermi level 0.65 eV above the gap's lower edge."]}, "run_times": {"this_calculation": ["LDA single point, 24 runs: from 4 s (4 atoms, 540 k-points, light settings) to 15 s (16 atoms, 144 k-points, spin-polarised, light settings) on 4 vCPUs (AMD EPYC), summing to 3.0 min.", "LDA single point, 5 runs (spin-polarised): from 7 s (16 atoms, 144 k-points, light settings) to 2.9 min (16 atoms, 1,440 k-points) on 16 vCPUs, summing to 3.6 min.", "LDA relaxation, 8 runs (spin-polarised): from 9 s (4 atoms, 1,080 k-points, 5 steps) to 46 s (16 atoms, 280 k-points, 6 steps) on 16 vCPUs, summing to 2.9 min.", "LDA relaxation, 2 runs (4 atoms): 9 s (1,152 k-points, 6 steps) and 11 s (1,080 k-points, 8 steps) on 4 vCPUs (AMD EPYC).", "LDA single point with band energies, 3 runs (4 atoms, 5,760 k-points, spin-polarised): from 10 s (bands at 65 k-points) to 31 s (bands at 1,514 k-points) on 16 vCPUs, summing to 63 s.", "Together these used 2.2 vCPU-hours."]}}